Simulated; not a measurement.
{"formula": "Ga2O3", "space_group": "R-3c", "property": "point defect", "of": {"defect": "Cl on O's site"}, "method": {"name": "r²SCAN supercell at one k-point, searched from several starting structures in PBEsol, relaxed in VASP, given its energies by single points in our DFT code, corrected for its size, and set against HSE06's band edges, with VASP's changes of energy in a larger supercell of 190 atoms", "program": "VASP 6.6.1 for the supercells' structures, with our DFT code for their energies, our DFT code for the band edges and the permittivity, and pydefect 0.10.1 for the correction", "known_error": "Twenty donors' levels were 0.15 eV from measured ones on average, but the seven deeper than 0.1 eV were 0.4 off and the worst 1.4; formation energies were 0.5 eV off for Schottky and Frenkel pairs, nearly all in halides, and a like calculation of neutral oxygen vacancies was 0.8 eV off; those tests had no larger supercell. All those tests but the oxygen vacancies' had VASP's energies for the supercells, and not our DFT code's. The cells weren't relaxed again in our DFT code, which would usually change the energies only slightly."}, "notes": ["Charges from +1 to −1 were calculated, in a supercell of 80 atoms whose images lie 10.0 Å apart. There, at one mean-value k-point, away from Γ, VASP relaxed ten defect structures with PBEsol, and then, with r²SCAN, the best at each charge that the defect held. A relaxation stops, often at its first step in the second functional, once it is predicted to gain under 4 meV more in the first or 8 meV in the second, and that gain is counted. One that runs out of steps may have up to 50 meV left. The size correction (after Kumagai and Oba) uses a static permittivity of 12.3 to 18.0 by axis.", "The remaining notes are on the crystal's structure and ground state.", "The measured crystal that matches it was made under high pressure, and may be only metastable at normal pressure.", "A real form can lie above another if it is made at high pressure or temperature. DFT can also misrank two forms, as r²SCAN puts rutile above anatase, and hcp Co above bcc.", "The gap in r²SCAN is typically 20 to 30% too narrow, by our tests."], "caution": "Some of these results are doubtful; see the notes after them.", "values": {"host_band_gap_eV": 4.62, "stable_charges": [1, 0], "further_charges_may_be_stable": true, "transition_levels": [{"charges": "+1/0", "above_valence_band_eV": 4.6, "below_conduction_band_eV": 0.02, "kind": "shallow donor"}], "formation_energy_with_fermi_level_at_valence_band_top_eV": {"+1": -0.71, "0": 3.89}, "formation_energy_with_fermi_level_in_mid_gap_eV": 1.6, "growth_for_these_energies": {"favours_the_defect": "most", "chemical_potentials_from_elements_at_0_K_eV": {"Cl": -1.74, "O": -3.27}, "in_equilibrium_with": ["solid GaO from our own calculations", "solid GaOCl from the Materials Project"]}}, "structure": {"cell": {"a": 4.985, "c": 13.441}, "sites": [["Ga", "12c", 0, 0, 0.1446], ["O", "18e", 0.3036, 0, 0.25]], "relaxed_in": "r²SCAN", "starting_structure": "a measured one from the Crystallography Open Database"}, "ground_state": {"method": "r²SCAN", "program": "our DFT code", "energy_above_hull_meV_per_atom": 18, "magnetic_order": "none"}, "notes_on_the_results": {"notes": ["Aligned by the mean electrostatic potential, HSE06's valence-band top lies 0.80 eV below r²SCAN's, and its conduction-band bottom 0.27 eV above r²SCAN's, whose gap is 3.55 eV with the supercell's settings. Unless it is said below, a deep level stays put while those edges move, so its depth changes by that edge's shift.", "The formation energies and levels are from single points in our DFT code with r²SCAN, at the same k-point, on the structures that VASP relaxed: the perfect cell's and the defect's at charges of +1 and −1. The elements' energies are our DFT code's too, as the chemical potentials are. The structures, the spins, the orbitals that decide which states count, the band masses and the changes in the larger supercell are VASP's. So are r²SCAN's own gap and band edges above.", "With r²SCAN, VASP also relaxed the states that are stable or nearly so in a larger supercell, of 190 atoms whose images lie 13.3 Å apart, and corrected them likewise. That changed their energies by −0.02 eV at +1. The results include those changes, while the structures and any other state's energy are the first cell's. Counting from the valence-band top, the first cell alone gave (+1/0) shallow, about 0.018 eV from the conduction-band bottom by a hydrogen-like model.", "The level (+1/0) is shallow: no deeper state of its electron was found by a search that began in PBEsol, and a hydrogen-like model with a calculated band mass of 0.26 free-electron masses binds it by roughly 0.018 eV.", "At a charge of +1, it has 4 Ga at 2.20 to 2.36 Å, where O had 4 Ga at 1.93 to 2.07 Å.", "At a charge of −1 each of the search's usual starting structures that settled in PBEsol left the extra electrons in its conduction band, which lies too low, or just below it, in an orbital that reaches far from the defect. In the perfect supercell, the best of nine other k-points puts the lowest empty level 0.93 eV higher than the usual one does. So four distorted starting structures were relaxed again at that k-point, whose total energies can't be set against the usual one's. The lowest structure that kept those electrons localised was relaxed in r²SCAN at the usual k-point, and kept them there too. Their orbital's largest share, 26%, is on one Ga. In that structure two Ga have closed up from 3.89 to 2.46 Å apart, and have 26% and 13% of the orbital.", "With the Fermi level at the valence-band top, the formation energy is 10.71 eV at a charge of −1. By these runs that charge is never stable, and in a larger cell the defect may not keep it.", "Cl₂ and O₂ are taken as no richer than at 1000 K and 1 bar, and all else is at 0 K. With the Fermi level less than 0.71 eV above the valence-band top its energy is below zero, so it would form until it had pushed the Fermi level back.", "A DX centre isn't ruled out, since the search tried only a few distorted starting structures at a charge of −1. Only the nearest neighbours are listed, so longer bonds may be left out. HSE06 often makes so wide a gap too narrow, by a few tenths of an eV or, in the widest, by over 2 eV, so levels may lie further from one edge or both than is given, and one just inside the true gap may be missed. The edges' error also passes into the formation energies of charged states, and of those with a shallow or localised carrier.", "The remaining notes are on the crystal's structure and ground state.", "The crystal lies 18 meV per atom above another structure of this formula, a measured one (COD 2004987) in space group C2/m."]}, "run_times": {"this_property": ["Our DFT code, r²SCAN single point, 4 runs: from 4 s (10 atoms, 98 k-points) to 22 s (80 atoms, 1 k-point) on 4 vCPUs, summing to 69 s.", "Our DFT code, HSE06 single point with band energies (10 atoms, 4×4×4 k-mesh, bands at 1 k-point): 14 s on 16 vCPUs (AMD EPYC).", "Our DFT code, r²SCAN single point with band energies (10 atoms, 6×6×6 k-mesh, bands at 4 k-points): 6 s on 4 vCPUs (AMD EPYC).", "Our DFT code, r²SCAN DFPT Γ-point phonons, permittivity and Born charges with their ground state (10 atoms, 98 k-points, 98-point k-mesh for the density and further k-points of its own for the field's response): 11 s on 16 vCPUs (AMD EPYC).", "pydefect, finite-size charge corrections, 12 runs: 2 to 4 s each on 4 vCPUs (AMD EPYC), summing to 35 s.", "Its runs, timed or not, include those on the perfect crystal, and any on an element, but not those behind its hull of competing phases."]}}